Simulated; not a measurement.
{"formula": "HgBeS2", "space_group": "Pna2_1", "property": "surface energy and band edges", "of": {"face": "(1 1 0)", "terminations": ["BeS, with BeS at 0.48 Å beneath it as cut", "S, with Be at 0.25 Å beneath it as cut"]}, "method": {"name": "r²SCAN on a slab, with HSE06 for the band edges that are marked so", "program": "dft", "known_error": "In our tests on ten faces, ionisation energies were on average 0.4 eV off in HSE06 and 0.8 in r²SCAN, and up to 1.1 and 1.7 too low (MgO), and seven faces' affinities 0.3 and 0.4 eV off on average, and up to 0.9 and 1.2; the surface energy is untested."}, "notes": ["The cut breaks 6.4 Be–S (2.11 to 2.13 Å) and 3.2 Hg–S (2.56 to 2.57 Å) bonds per nm², for the two new faces together.", "The slab's two sides differ, so its energy and stress are their means, and any pair of numbers is in the order of the terminations.", "The slab is bare and stoichiometric. A learned potential (PET-OMat) chose its cut and starting positions, from which r²SCAN relaxed it, with its middle held. A reconstruction may have been missed.", "The values leave out spin–orbit coupling.", "The remaining notes are on the crystal's structure and ground state.", "The gap in r²SCAN is typically 20 to 30% too narrow, by our tests."], "structure": {"cell": {"a": 6.446, "b": 7.65, "c": 6.249}, "sites": [["Hg", "4a", 0.0867, 0.1249, 0], ["Be", "4a", 0.0701, 0.6254, 0.0065], ["S", "4a", 0.0507, 0.5936, 0.6683], ["S", "4a", 0.1122, 0.1553, 0.5956]], "relaxed_in": "r²SCAN", "starting_structure": "a calculated one from the Alexandria database", "slab": {"atoms": 80, "thickness_A": 24.6, "surface_cell": {"a": 6.25, "b": 10.0, "gamma": 90.0}}}, "values": {"mean_surface_energy_J_per_m2": 0.39, "ionisation_energy_eV": [6.32, 6.2], "electron_affinity_eV": [4.35, 4.22], "ionisation_energy_hse06_eV": [6.69, 6.56], "electron_affinity_hse06_eV": [4.12, 3.98], "mean_tensile_surface_stress_averaged_over_directions_N_per_m": 0.2, "outer_atoms_move_out_from_slab_middle_A": [{"Be": -0.58, "S": 0.1}, {"S": 0.08}]}, "ground_state": {"method": "r²SCAN", "program": "dft", "energy_above_hull_meV_per_atom": 44, "magnetic_order": "none"}, "notes_on_the_results": {"notes": ["Another cut of this face gives 0.35 J/m², as the mean of its two sides."]}, "run_times": {"this_property": ["The learned potential PET-OMat, first guess at the structure, which DFT may not use (16 atoms): 11 s on 4 vCPUs (AMD EPYC).", "The learned potential PET-OMat, screening and relaxations of candidate slabs, 3 runs (at most 128 atoms): from 45 s (1 face) to 9.3 min (14 faces) on 16 vCPUs (AMD EPYC), summing to 11 min.", "r²SCAN relaxation in a fixed cell, 8 runs (cell with vacuum): from 16 s (32 atoms, 9 k-points, 4 steps) to 61 s (80 atoms, 6 k-points, 7 steps) on 16 vCPUs (AMD EPYC), summing to 4.2 min.", "r²SCAN single point, 12 runs (cell with vacuum): from 11 s (48 atoms, 4 k-points) to 42 s (80 atoms, 8 k-points) on 16 vCPUs (AMD EPYC), summing to 4.7 min.", "r²SCAN single point, 5 runs: from 14 s (16 atoms, 48 k-points) to 20 s (32 atoms, 4 k-points, cell with vacuum) on 4 vCPUs (AMD EPYC), summing to 86 s.", "r²SCAN single point with band energies, 4 runs (cell with vacuum): from 44 s (48 atoms, 12 k-points, bands at 20 k-points) to 1.7 min (80 atoms, 8 k-points, bands at 17 k-points) on 16 vCPUs (AMD EPYC), summing to 5.1 min.", "r²SCAN single point with band energies (16 atoms, 36 k-points, bands at 1 k-point): 11 s on 4 vCPUs (AMD EPYC).", "HSE06 single point, 5 runs: from 22 s (16 atoms, 36 k-points) to 65 s (48 atoms, 4 k-points, cell with vacuum) on 16 vCPUs (AMD EPYC), summing to 3.3 min.", "Together these used 7.6 vCPU-hours.", "These runs were for 4 cuts of its faces together."]}}